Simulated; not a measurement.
{"formula": "Sc3TiGa12", "space_group": "P4/mmm", "property": "electric field gradients and quadrupole couplings", "method": {"name": "r²SCAN", "program": "dft", "known_error": "In our tests on 74 crystals, 83 quadrupole couplings of various elements lay typically 10% from the measured ones, and within 25% four times in five, though small ones can be far off."}, "notes": ["The gradients are for atoms at rest. Vzz is the tensor's principal value of largest size. A coupling is the size of eQVzz/h, for the isotope's tabulated quadrupole moment Q (Stone, IAEA, INDC(NDS)-0833, 2021). A site's number counts its element's sites in the structure's order."], "caution": "Some of these results are doubtful; see the notes after them.", "values": {"sites": {"Sc1": {"Vzz_1e21_V_per_m2": null}, "Sc2": {"Vzz_1e21_V_per_m2": 0.44, "asymmetry": 0.0, "isotope": "45Sc", "quadrupole_coupling_size_MHz": 2.34, "highest_NQR_line_MHz": 0.502}, "Ti": {"Vzz_1e21_V_per_m2": -1.1, "asymmetry": 0.0, "isotope": "49Ti", "quadrupole_coupling_size_MHz": 6.56, "highest_NQR_line_MHz": 1.41}, "Ga1": {"Vzz_1e21_V_per_m2": 6.99, "asymmetry": 0.0, "Vzz_axis": "along c", "isotope": "69Ga", "quadrupole_coupling_size_MHz": 28.9, "highest_NQR_line_MHz": 14.5}, "Ga2": {"Vzz_1e21_V_per_m2": 6.06, "asymmetry": 0.0, "Vzz_axis": "along c", "isotope": "69Ga", "quadrupole_coupling_size_MHz": 25.0, "highest_NQR_line_MHz": 12.5}, "Ga3": {"Vzz_1e21_V_per_m2": 6.73, "asymmetry": 0.0, "Vzz_axis": "along c", "isotope": "69Ga", "quadrupole_coupling_size_MHz": 27.8, "highest_NQR_line_MHz": 13.9}, "Ga4": {"Vzz_1e21_V_per_m2": 6.52, "asymmetry": 0.0, "Vzz_axis": "at right angles to c", "isotope": "69Ga", "quadrupole_coupling_size_MHz": 26.9, "highest_NQR_line_MHz": 13.5}, "Ga5": {"Vzz_1e21_V_per_m2": 6.72, "asymmetry": 0.01, "Vzz_axis": "at right angles to c", "isotope": "69Ga", "quadrupole_coupling_size_MHz": 27.8, "highest_NQR_line_MHz": 13.9}}}, "structure": {"cell": {"a": 4.043, "c": 16.14}, "sites": [["Sc", "1a", 0, 0, 0], ["Sc", "2g", 0, 0, 0.2543], ["Ti", "1b", 0, 0, 0.5], ["Ga", "1c", 0.5, 0.5, 0], ["Ga", "1d", 0.5, 0.5, 0.5], ["Ga", "2h", 0.5, 0.5, 0.2527], ["Ga", "4i", 0, 0.5, 0.1266], ["Ga", "4i", 0, 0.5, 0.3799]], "relaxed_in": "r²SCAN", "starting_structure": "a calculated one from the Alexandria database"}, "ground_state": {"method": "r²SCAN", "program": "dft", "energy_above_hull_meV_per_atom": 16, "magnetic_order": "none"}, "notes_on_the_results": {"notes": ["In 10²¹ V/m², Vzz comes out as +0.18 (asymmetry 0.00) at Sc1. That isn't given as a value, since it changes much with the k-points.", "By Löwdin's projections, Ga1's p orbital along the axis of Vzz holds 0.59 electrons, and the two across it 0.77 each on average; Ga3's p orbital along the axis of Vzz holds 0.60 electrons, and the two across it 0.77 each on average; Ga5's p orbital along the axis of Vzz holds 0.61 electrons, and the two across it 0.77 each on average. These counts move charge from anions to cations, so they compare only between sites with like neighbours, and to about 0.03 electron. In our tests an imbalance of under 0.2 electron followed the gradient poorly.", "At Sc2 and Ti, a coarser mesh of k-points may change the gradient by up to a quarter, or by 0.04 × 10²¹ V/m² where it is small."]}, "run_times": {"this_property": ["r²SCAN single point with electric field gradients (16 atoms, 726 k-points): 11 s on 16 vCPUs (AMD EPYC).", "r²SCAN single point with electric field gradients (16 atoms, 324 k-points): 17 s on 4 vCPUs (AMD EPYC).", "r²SCAN single point (16 atoms, 864 k-points): 17 s on 16 vCPUs (AMD EPYC).", "Together these used 8.6 vCPU-minutes."]}}